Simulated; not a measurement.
{"formula": "Pt3Ag7", "space_group": "C2/m", "property": "optical response and colour of a metal", "method": {"name": "r²SCAN", "program": "dft", "known_error": "In our tests on 21 metals, its reflectance near 633 nm missed the measured one by 4 percentage points in the median, but by 19 to 28 in copper, TiN and AuAl₂, and in an earlier test by 38 in VN."}, "notes": ["The spectrum is that of independent particles, without local fields or spin–orbit coupling. The free electrons' damping isn't calculated, but taken as 0.1 eV. The transitions between bands are smeared by 0.1 eV, and their lifetimes, which would smooth peaks and dips, are left out.", "A reflectance is a flat surface's at normal incidence, and the colour is that of its mirror reflection in daylight. They and ε are means over polarisations. The film is free-standing and has that mean ε, and the sunlight is AM1.5G. The sphere is far smaller than the wavelength, and a value for a range is a mean over photon energy.", "r²SCAN puts the filled d bands of Ag too high, so any transitions from them begin too low, in a true metal by some tenths of an eV.", "The lowest plasmon is taken as the first energy at which ε₁ rises through zero with an ε₂ under 2, or under 5 if that zero is sharp."], "structure": {"cell": {"a": 14.556, "b": 4.062, "c": 5.706, "beta": 101.54}, "sites": [["Pt", "2a", 0, 0, 0], ["Pt", "4i", 0.2013, 0, 0.5944], ["Ag", "2c", 0, 0, 0.5], ["Ag", "4i", 0.1999, 0, 0.098], ["Ag", "4i", 0.3999, 0, 0.202], ["Ag", "4i", 0.3995, 0, 0.7014]], "relaxed_in": "r²SCAN", "starting_structure": "a calculated one from the Alexandria database"}, "values": {"unscreened_plasma_energy_of_free_electrons_eV": 5.83, "least_unscreened_plasma_energy_over_polarisations_eV": 5.51, "polarisation_of_plasmon_and_onset": "none, as they are those of the mean ε", "lowest_plasmon_eV": null, "interband_onset_eV": null, "reflectance_percent": {"450 nm": 52, "550 nm": 58, "633 nm": 63, "650 nm": 64}, "permittivity_at_633_nm": {"ε1": -8.7, "ε2": 15}, "interband_ε2": {"0.5 eV": 66, "0.75 eV": 25, "1 eV": 19, "1.25 eV": 21, "1.5 eV": 21, "2 eV": 14, "3 eV": 10, "5 eV": 4.5}, "plasmonic_quality_−ε1/ε2_at_633_nm": 0.57, "colour_CIELAB": {"L*": 81, "a*": 2, "b*": 6, "C*": 6}, "sunlight_absorbed_by_an_opaque_piece_percent": 34, "daylight_through_a_10_nm_film_percent": 31, "width_of_hyperbolic_range_eV": 0.0, "absorption_of_a_small_sphere_in_water_um2_per_um3": {"400 to 700 nm": 22, "700 to 1350 nm": 5.3}, "mean_interband_ε2_from_800_to_2500_nm": 26}, "ground_state": {"method": "r²SCAN", "program": "dft", "energy_above_hull_meV_per_atom": 44, "magnetic_order": "none"}, "notes_on_the_results": {"notes": ["The free electrons' plasma energy is 5.83 eV (6.1 at 28° from c, 5.9 along b and 5.5 at 40° from a). The mean ε₁ first rises through zero at 6.54 eV, but with an ε₂ of 3.1 that is too damped to count as a plasmon. With such a loss a zero counts only if its width is under a fifth of its energy, and this one's width is more than that energy. The mean ε has no plasmon up to 24 eV.", "The mean ε₂ of the transitions between bands is already over 1 at 0.3 eV, the lowest energy that is looked at, so no onset is given.", "The absorption of a small sphere of it in water has no strong, clear peak between 0.5 and 5 eV, but rises to 96 μm² per μm³ by 5 eV. The sphere's plasmon needs ε₁ near −3.5 and a small ε₂.", "From 6.48 eV to 6.56 eV, ε₁ is negative for one polarisation and positive for another. But to count as hyperbolic it has to be larger in size than ε₂ in both, and no such range is 0.05 eV wide. Within that stretch it comes nearest at 6.53 eV, where ε is −0.03 + 3.1i at 38° from c and 0.04 + 3.1i at 50° from a."]}, "run_times": {"this_property": ["r²SCAN single point with independent-particle optics (10 atoms, 405 k-points, 160 bands, k·p interpolation between the k-points): 91 s on 16 vCPUs (Intel Xeon)."]}}